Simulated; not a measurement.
{"material": "amorphous SiO₂/largely crystalline HfO₂ with an oxide layer of 75% Ba and 25% Ge", "family": "dipole layers between amorphous silica and largely crystalline hafnia", "design": {"dopant": "Ba", "codopant": "Ge", "share": 25}, "added_cations_1e14_per_cm2": {"Ba": 5.44, "Ge": 1.81}, "method": "Learned potentials made this structure. NEP89 quenched the two films, and PET-MAD relaxed them, and then, with every mass set to 25 u, melted the middle of the stack at 5000 K, held it at 3200 K for 4.5 ps, cooled it to 1400 K in 9 ps and then to 100 K, and relaxed it. r²SCAN at 500 eV (PAW, Γ point, dipole correction) then relaxed it for up to 12 steps, towards 0.12 eV/Å. Atoms tagged 0 stayed where the potentials put them, and those tagged 2 moved as one body. The undoped stacks' and crystalline oxides' values were calculated beforehand in the DFT code, with the same PAW files. A threshold shift is the vacuum step of a blank, which is the same stack with a layer of HfO₂, less this stack's.", "check_against_measurements": "This method missed its check: for six elements, differences between mean shifts were 0.32 V off, where 0.25 was allowed and predicting no change gives 0.44. That supports a large change's direction, and not its size. The other quantities are unchecked. No measured shift was compared for Ba. No measured shift was compared for Ge.", "limits": "There is no silicon channel, gate metal or fixed charge, and the layer was put at the interface by hand. The potentials have no explicit long-range electrostatics. PET-MAD's energies favour large dipoles more than r²SCAN's do, so it probably exaggerates differences between layers. The slab's free faces can set its gap. The melt's height is fixed by an assumed volume for each oxide, which the added thickness mostly repeats.", "note": "This is one small glass. Its step scatters from glass to glass by 0.6 to 1.2 V, depending on the layer, so only the mean of many is a prediction. A state's shares are as the DFT code divides it among the atoms, and another division would give other shares.", "zero_of_the_shifts": "The blank only adds HfO₂ to HfO₂, which should shift nothing, yet its vacuum step lies 0.26 ± 0.05 V from that of the stack with no layer, for an unknown cause. So the zero of these shifts is unsure by about that much, and those from the blank were mostly more negative than the measured ones.", "threshold_shift_of_all_cells_V": {"mean": -1.152, "standard_error": 0.093, "cells": 126, "mean_from_the_stack_with_no_layer": -0.889}, "r2SCAN": {"vacuum_step_hafnia_less_silica_eV": 0.322, "slab_gap_eV": 2.908, "highest_filled_state_shares": {"Si": 0.0, "O": 0.95, "Hf": 0.05, "Ba": 0.0, "Ge": 0.0}, "lowest_empty_state_shares": {"Si": 0.24, "O": 0.57, "Hf": 0.01, "Ba": 0.09, "Ge": 0.08}, "threshold_shift_V": -2.464, "largest_force_left_eV_per_angstrom": 0.09, "dopants": {"Ba": {"effective_coordination_number": 4.94, "oxygen_bond_angstrom": 2.658, "share_of_its_oxygens_on_Si": 0.44, "share_of_its_oxygens_on_Hf": 0.56}, "Ge": {"effective_coordination_number": 4.46, "oxygen_bond_angstrom": 1.797, "share_of_its_oxygens_on_Si": 0.5, "share_of_its_oxygens_on_Hf": 0.25}}, "Si_O_Si_bridges": 43, "oxygens_on_one_Si": 10, "O_O_bonds": 0}, "structure_from_the_learned_potentials": {"cell_angstrom": [10.5, 10.5, 30.0], "elements": "Si Si O O O Si O Si Si O O Si O O Si O O O O O O Si O O Si Si Si Si O O O Si O O O O Si O Si O O O O O Si O O O Si O O Si O Si O O Si O O O Si O Si O O O O O Si O Si O Hf O Hf O O O O O O O O O Hf Hf Hf Hf O O O O O O O Hf Hf Hf O O O O O Hf Hf O O O O Hf O Hf O O O Hf O Hf Hf O Hf O O Hf O O O O Hf Hf Hf O Hf O O O O O Hf O Hf O O O O Ba O Ba O O Ge Ba O O O O Ba O O Ge Ba Ba", "tags": "110100111011100001001011010000100110001000000011011111000101111100111011111111111121212121222112112221222221222212122122121212212121112121111222111111111111111111", "positions_angstrom": [[0.446, 7.081, 13.926], [5.825, 7.541, 9.787], [6.332, 1.3, 5.424], [2.027, 7.141, 14.307], [5.314, 8.679, 8.631], [4.929, 1.329, 6.277], [8.598, 3.973, 14.008], [7.139, 3.545, 10.538], [0.668, 9.758, 11.333], [9.841, 3.925, 7.151], [5.727, 2.42, 10.528], [9.027, 8.865, 15.562], [1.153, 2.824, 11.83], [1.359, 10.039, 5.67], [8.41, 9.022, 7.618], [3.289, 8.158, 5.851], [5.456, 6.79, 6.647], [6.498, 4.773, 11.277], [3.045, 9.826, 7.863], [9.927, 9.384, 7.189], [4.494, 6.672, 10.27], [8.284, 3.799, 7.612], [2.99, 2.201, 10.151], [7.685, 8.125, 15.065], [10.483, 0.13, 6.316], [9.847, 4.356, 15.017], [7.74, 1.018, 6.198], [6.879, 6.454, 7.342], [4.402, 2.863, 6.358], [0.426, 1.409, 7.186], [0.78, 0.601, 10.418], [3.821, 6.833, 6.63], [3.861, 0.31, 5.587], [7.065, 1.86, 13.802], [0.679, 3.644, 14.37], [8.003, 7.577, 7.013], [0.567, 2.962, 7.577], [3.082, 6.84, 8.108], [1.352, 2.136, 10.361], [7.867, 2.301, 7.185], [8.279, 9.181, 9.21], [9.19, 0.723, 5.444], [6.716, 6.516, 8.961], [3.444, 5.372, 6.003], [4.472, 10.071, 8.637], [1.948, 3.514, 7.003], [9.573, 8.463, 17.046], [4.439, 0.031, 10.185], [2.856, 9.693, 6.233], [9.59, 3.868, 16.521], [8.178, 2.753, 11.545], [3.369, 5.875, 9.332], [6.997, 8.041, 10.96], [0.77, 2.385, 13.342], [8.104, 3.951, 9.204], [0.556, 2.949, 9.195], [3.469, 4.04, 6.953], [1.303, 8.448, 10.578], [7.447, 10.14, 6.98], [9.518, 9.3, 11.51], [8.351, 2.557, 13.158], [9.775, 1.729, 13.322], [0.742, 6.933, 10.782], [0.431, 6.647, 12.363], [3.98, 4.497, 8.458], [5.157, 0.792, 7.811], [1.91, 5.891, 10.192], [1.908, 1.516, 14.094], [4.362, 1.544, 10.78], [7.414, 4.981, 6.917], [8.645, 8.294, 10.496], [9.667, 7.027, 10.2], [7.554, 6.378, 20.341], [3.892, 0.344, 15.135], [7.5, 1.62, 20.417], [3.54, 5.546, 18.499], [0.291, 10.39, 19.278], [7.969, 5.425, 18.443], [4.163, 8.109, 18.881], [2.423, 0.29, 20.695], [5.815, 5.5, 20.283], [9.409, 2.406, 20.885], [2.383, 9.589, 24.568], [5.859, 7.971, 20.918], [2.381, 2.905, 23.042], [2.436, 4.028, 19.224], [5.881, 8.154, 23.048], [9.341, 8.89, 19.043], [4.131, 6.75, 22.562], [5.872, 2.72, 20.917], [9.383, 9.585, 24.573], [7.631, 9.272, 22.755], [2.381, 1.529, 24.515], [7.465, 7.885, 18.913], [3.862, 2.705, 18.778], [4.133, 0.24, 24.14], [2.321, 9.293, 19.407], [9.353, 4.099, 18.753], [2.382, 6.779, 24.517], [0.632, 9.272, 22.752], [0.634, 6.751, 22.561], [0.732, 7.854, 19.07], [0.631, 4.022, 22.749], [5.882, 2.906, 23.042], [7.633, 0.238, 24.141], [2.379, 4.337, 24.569], [7.63, 6.752, 22.562], [2.388, 5.38, 20.767], [4.13, 1.501, 22.558], [7.632, 5.489, 24.141], [0.634, 1.5, 22.556], [9.382, 2.905, 23.042], [9.365, 5.242, 20.551], [5.883, 4.334, 24.571], [7.972, 10.38, 19.352], [4.131, 5.489, 24.143], [7.633, 1.501, 22.558], [5.95, 9.296, 19.335], [0.632, 5.488, 24.14], [9.382, 6.776, 24.515], [0.728, 1.499, 20.442], [4.132, 4.023, 22.754], [2.429, 7.934, 20.926], [9.382, 8.155, 23.046], [6.006, 9.677, 17.243], [4.135, 9.275, 22.751], [9.382, 1.525, 24.511], [9.358, 7.875, 20.836], [2.383, 8.155, 23.045], [4.161, 1.522, 20.339], [0.633, 0.24, 24.138], [3.981, 9.098, 13.222], [4.127, 6.539, 20.299], [0.696, 5.18, 18.733], [5.881, 9.583, 24.576], [5.84, 0.306, 20.589], [9.382, 4.335, 24.569], [2.368, 2.76, 20.917], [4.047, 9.751, 16.802], [7.98, 2.578, 18.689], [0.608, 6.411, 20.491], [5.883, 1.523, 24.509], [7.632, 4.023, 22.752], [5.879, 6.774, 24.517], [0.774, 2.637, 18.768], [7.06, 1.524, 16.601], [2.118, 9.497, 17.318], [1.707, 6.811, 16.983], [4.054, 7.945, 15.895], [8.855, 10.478, 15.548], [3.744, 7.621, 14.184], [0.573, 1.0, 16.65], [4.776, 6.329, 13.82], [10.246, 5.94, 14.883], [4.104, 1.294, 12.404], [10.235, 8.438, 14.441], [5.095, 4.039, 13.072], [4.066, 0.048, 18.768], [1.548, 9.998, 12.662], [3.064, 0.212, 13.49], [6.746, 9.733, 13.329], [6.393, 6.703, 16.804]]}, "structure_after_r2SCAN": {"cell_angstrom": [10.5, 10.5, 30.0], "elements": "Si Si O O O Si O Si Si O O Si O O Si O O O O O O Si O O Si Si Si Si O O O Si O O O O Si O Si O O O O O Si O O O Si O O Si O Si O O Si O O O Si O Si O O O O O Si O Si O Hf O Hf O O O O O O O O O Hf Hf Hf Hf O O O O O O O Hf Hf Hf O O O O O Hf Hf O O O O Hf O Hf O O O Hf O Hf Hf O Hf O O Hf O O O O Hf Hf Hf O Hf O O O O O Hf O Hf O O O O Ba O Ba O O Ge Ba O O O O Ba O O Ge Ba Ba", "tags": "110100111011100001001011010000100110001000000011011111000101111100111011111111111121212121222112112221222221222212122122121212212121112121111222111111111111111111", "positions_angstrom": [[0.503, 7.113, 13.786], [5.827, 7.535, 9.797], [6.332, 1.3, 5.424], [2.099, 7.119, 14.076], [5.314, 8.679, 8.631], [4.929, 1.329, 6.277], [8.704, 4.088, 13.811], [7.131, 3.535, 10.511], [0.685, 9.748, 11.26], [9.841, 3.925, 7.151], [5.744, 2.43, 10.413], [9.12, 8.995, 15.335], [1.233, 2.839, 11.758], [1.359, 10.039, 5.67], [8.41, 9.022, 7.618], [3.289, 8.158, 5.851], [5.456, 6.79, 6.647], [6.502, 4.752, 11.273], [3.045, 9.826, 7.863], [9.927, 9.384, 7.189], [4.494, 6.666, 10.259], [8.284, 3.799, 7.612], [3.004, 2.178, 10.015], [7.773, 8.314, 14.759], [10.483, 0.13, 6.316], [9.904, 4.43, 14.888], [7.74, 1.018, 6.198], [6.879, 6.454, 7.342], [4.402, 2.863, 6.358], [0.426, 1.409, 7.186], [0.793, 0.592, 10.342], [3.821, 6.833, 6.63], [3.861, 0.31, 5.587], [7.107, 2.012, 13.763], [0.752, 3.688, 14.288], [8.003, 7.577, 7.013], [0.567, 2.962, 7.577], [3.082, 6.84, 8.108], [1.383, 2.116, 10.31], [7.867, 2.301, 7.185], [8.279, 9.181, 9.21], [9.19, 0.723, 5.444], [6.716, 6.516, 8.961], [3.444, 5.372, 6.003], [4.472, 10.071, 8.637], [1.948, 3.514, 7.003], [9.521, 8.513, 16.84], [4.456, 0.04, 10.171], [2.856, 9.693, 6.233], [9.581, 3.939, 16.367], [8.188, 2.711, 11.46], [3.372, 5.872, 9.329], [7.001, 8.037, 10.946], [0.822, 2.424, 13.266], [8.104, 3.951, 9.204], [0.556, 2.949, 9.195], [3.469, 4.04, 6.953], [1.309, 8.437, 10.492], [7.447, 10.14, 6.98], [9.549, 9.286, 11.46], [8.409, 2.636, 13.07], [9.82, 1.797, 13.235], [0.729, 6.928, 10.689], [0.386, 6.632, 12.248], [3.98, 4.497, 8.458], [5.157, 0.792, 7.811], [1.902, 5.874, 10.137], [1.948, 1.528, 13.993], [4.376, 1.581, 10.692], [7.414, 4.981, 6.917], [8.645, 8.28, 10.486], [9.656, 7.032, 10.1], [7.546, 6.603, 20.13], [4.019, 0.374, 14.909], [7.468, 1.851, 20.194], [3.492, 5.798, 18.274], [0.262, 10.628, 19.048], [8.012, 5.646, 18.255], [4.144, 8.354, 18.601], [2.421, 0.544, 20.422], [5.796, 5.754, 20.036], [9.396, 2.686, 20.606], [2.365, 9.845, 24.323], [5.812, 8.217, 20.674], [2.363, 3.161, 22.797], [2.401, 4.275, 19.008], [5.863, 8.41, 22.803], [9.328, 9.108, 18.802], [4.113, 7.006, 22.317], [5.851, 2.961, 20.656], [9.365, 9.841, 24.328], [7.613, 9.528, 22.51], [2.363, 1.785, 24.27], [7.462, 8.108, 18.717], [3.802, 2.941, 18.522], [4.115, 0.496, 23.894], [2.305, 9.531, 19.17], [9.345, 4.282, 18.634], [2.364, 7.035, 24.272], [0.614, 9.528, 22.507], [0.616, 7.008, 22.316], [0.726, 8.101, 18.852], [0.613, 4.278, 22.504], [5.864, 3.162, 22.797], [7.615, 0.494, 23.896], [2.361, 4.593, 24.324], [7.612, 7.008, 22.316], [2.374, 5.63, 20.549], [4.112, 1.757, 22.313], [7.614, 5.745, 23.896], [0.616, 1.756, 22.312], [9.364, 3.161, 22.797], [9.357, 5.477, 20.384], [5.865, 4.59, 24.326], [7.949, 10.629, 19.049], [4.113, 5.745, 23.898], [7.615, 1.757, 22.313], [5.95, 9.52, 19.12], [0.614, 5.744, 23.895], [9.364, 7.032, 24.27], [0.719, 1.734, 20.216], [4.114, 4.279, 22.509], [2.434, 8.19, 20.676], [9.364, 8.411, 22.801], [6.05, 9.765, 16.994], [4.117, 9.531, 22.506], [9.364, 1.781, 24.266], [9.347, 8.127, 20.595], [2.365, 8.411, 22.8], [4.157, 1.771, 20.086], [0.615, 0.496, 23.893], [3.998, 9.129, 13.002], [4.107, 6.787, 20.058], [0.66, 5.413, 18.525], [5.863, 9.839, 24.331], [5.835, 0.541, 20.358], [9.364, 4.591, 24.324], [2.348, 3.005, 20.678], [4.084, 9.835, 16.622], [7.902, 2.834, 18.486], [0.588, 6.652, 20.27], [5.865, 1.779, 24.264], [7.614, 4.279, 22.507], [5.861, 7.03, 24.272], [0.754, 2.874, 18.551], [7.213, 1.549, 16.487], [2.125, 9.71, 17.072], [1.682, 7.028, 16.788], [4.077, 8.036, 15.68], [9.017, 10.605, 15.366], [3.794, 7.659, 13.984], [0.654, 1.262, 16.489], [4.841, 6.377, 13.637], [10.308, 6.006, 14.775], [4.115, 1.374, 12.302], [10.367, 8.498, 14.303], [5.138, 4.027, 13.116], [4.112, 0.28, 18.517], [1.581, 10.018, 12.563], [3.1, 0.238, 13.356], [6.67, 9.916, 13.231], [6.529, 6.933, 16.586]]}, "run_times": ["melt and quench of 2 cells with the learned potential PET-MAD, 64 runs (162 atoms): 2,371 to 5,927 s each on 4 vCPUs (AMD EPYC, Intel Xeon).", "r²SCAN relaxation, 126 runs (162 atoms): 121 to 983 s each on 16 vCPUs (AMD EPYC, Intel Xeon).", "HSE06 single point, 4 runs (162 atoms): 377 to 1,024 s each on 16 vCPUs (AMD EPYC, Intel Xeon).", "r²SCAN relaxation (162 atoms): 635 s on 16 vCPUs (AMD EPYC)."]}